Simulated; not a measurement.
{"formula": "C6H8K2O8", "space_group": "P2_1/c", "property": "electric field gradients and quadrupole couplings", "method": {"name": "r²SCAN+rVV10", "program": "dft", "known_error": "In our tests on 74 crystals, 83 quadrupole couplings of various elements lay typically 10% from the measured ones, and within 25% four times in five, though small ones can be far off."}, "notes": ["The gradients are for atoms at rest. Vzz is the tensor's principal value of largest size. A coupling is the size of eQVzz/h, for the isotope's tabulated quadrupole moment Q (Stone, IAEA, INDC(NDS)-0833, 2021). A site's number counts its element's sites in the structure's order.", "Our tests had no ²H. Where water or a CH₃, NH₃ or NH₄ group turns, a measured coupling is an average, and can be far smaller.", "The remaining notes are on the crystal's structure and ground state.", "The gap in r²SCAN+rVV10 is typically 20 to 30% too narrow, by our tests."], "caution": "Some of these results are doubtful; see the notes after them.", "values": {"sites": {"K": {"Vzz_1e21_V_per_m2": -2.36, "asymmetry": 0.48, "Vzz_axis": "at 17° to its shortest bond (to O)", "isotope": "39K", "quadrupole_coupling_size_MHz": 3.44, "highest_NQR_line_MHz": 1.78}, "H1": {"Vzz_1e21_V_per_m2": 3.15, "asymmetry": 0.17, "isotope": "2H", "quadrupole_coupling_size_MHz": 0.218, "highest_NQR_line_MHz": 0.173}, "H2": {"Vzz_1e21_V_per_m2": 2.59, "asymmetry": 0.08, "isotope": "2H", "quadrupole_coupling_size_MHz": 0.179, "highest_NQR_line_MHz": 0.138}, "H3": {"Vzz_1e21_V_per_m2": 2.73, "asymmetry": 0.09, "isotope": "2H", "quadrupole_coupling_size_MHz": 0.189, "highest_NQR_line_MHz": 0.146}, "H4": {"Vzz_1e21_V_per_m2": 2.95, "asymmetry": 0.17, "isotope": "2H", "quadrupole_coupling_size_MHz": 0.204, "highest_NQR_line_MHz": 0.162}, "C1": {"Vzz_1e21_V_per_m2": 4.13, "asymmetry": 0.36}, "C2": {"Vzz_1e21_V_per_m2": 3.41, "asymmetry": 0.28}, "C3": {"Vzz_1e21_V_per_m2": 3.27, "asymmetry": 0.23}, "O1": {"Vzz_1e21_V_per_m2": -12.4, "asymmetry": 0.6, "isotope": "17O", "quadrupole_coupling_size_MHz": 7.66, "highest_NQR_line_MHz": 2.17}, "O2": {"Vzz_1e21_V_per_m2": 16.0, "asymmetry": 0.96, "isotope": "17O", "quadrupole_coupling_size_MHz": 9.89, "highest_NQR_line_MHz": 2.63}, "O3": {"Vzz_1e21_V_per_m2": 15.4, "asymmetry": 0.98, "isotope": "17O", "quadrupole_coupling_size_MHz": 9.56, "highest_NQR_line_MHz": 2.54}, "O4": {"Vzz_1e21_V_per_m2": -12.2, "asymmetry": 0.54, "isotope": "17O", "quadrupole_coupling_size_MHz": 7.55, "highest_NQR_line_MHz": 2.15}}}, "structure": {"cell": {"a": 4.898, "b": 7.067, "c": 13.028, "beta": 95.1}, "sites": [["K", "4e", 0.0421, 0.1991, 0.1828], ["H", "4e", 0.0856, 0.1928, 0.9294], ["H", "4e", 0.2553, 0.5301, 0.0622], ["H", "4e", 0.3678, 0.6804, 0.4767], ["H", "4e", 0.4529, 0.5245, 0.8054], ["C", "4e", 0.4369, 0.6411, 0.6374], ["C", "4e", 0.4709, 0.5525, 0.0487], ["C", "4e", 0.4856, 0.2333, 0.9619], ["O", "4e", 0.1944, 0.6666, 0.659], ["O", "4e", 0.2225, 0.1873, 0.9896], ["O", "4e", 0.3519, 0.52, 0.8679], ["O", "4e", 0.3861, 0.0497, 0.8061]], "relaxed_in": "r²SCAN+rVV10", "starting_structure": "a measured one from the Crystallography Open Database"}, "ground_state": {"method": "r²SCAN+rVV10", "program": "dft", "energy_above_hull_meV_per_atom": 140, "magnetic_order": "none"}, "notes_on_the_results": {"notes": ["Where the asymmetry is near 1, Vzz's sign and axis say little."]}, "run_times": {"this_property": ["r²SCAN+rVV10 single point with electric field gradients (48 atoms, 96 k-points): 19 s on 16 vCPUs (AMD EPYC)."]}}